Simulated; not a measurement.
{"material": "amorphous Zr₅₈Nb₂₆Al₁₆ oxide", "family": "amorphous high-κ oxides", "design": {"base": "Zr", "second": "Nb", "second_percent": 26, "third": "Al", "third_percent": 16, "fourth": null, "fourth_percent": 0, "nitrogen": 0}, "nominal_atomic_percent": {"Al": 5.25, "Nb": 8.52, "O": 67.21, "Zr": 19.02}, "method": "One cell of this glass, which learned potentials quenched from the melt and DFT then relaxed. One cell's values scatter about the glass's. Springs kept the hot anions from pairing. So fast a quench leaves more disorder than a real glass has, and the composition may really crystallise or unmix. VASP then calculated the cells in r²SCAN+rVV10 at one k-point, without spin. A cell counts as relaxed if no force is over 0.15 eV/Å. A learned potential proposes how the ions follow a strain or a field, and directions in which it slides are pinned. That can leave one cell's modulus a fifth too high. The moduli are Voigt's averages, an upper bound. Neighbours are counted within 1.32 times the cation's usual distance to its three nearest anions, and their means are over the cations. The mean bond length averages each kind of bond's median. The formation energy is from the elements' crystals and molecules, whose runs had their own cutoff and k-meshes, with no correction. The electrons' responses are plain r²SCAN's. The spectrum is of independent electrons on a finer mesh, with the empty bands raised by HSE06's shift. Tauc's line is fitted where α is 30,000 to 200,000 per cm, and no gap is given where it ends well below the cells' lowest transitions. The index is at 633 nm, from ε∞ in a finite field, with that spectrum's dispersion.", "check_against_measurements": {"summary": "Against measurements on dense films and bulk glasses of oxides and oxynitrides, this method's mean error, and its root-mean-square error in a change, were: density 1% low and 5% (45 cases); Young's modulus 18% low and 21% (29 cases); index 1% high and 3% (34 cases); dielectric constant κ 3% low and 37% (76 cases); Tauc gap 13% low and 23% (31 cases, and 1 with no value). Over amorphous materials of all sorts, they were 1% high and 2% for 50 bond lengths, and 1% high and 13% for 53 coordination numbers. No formation energy or thermal conductivity was compared.", "properties": {"density": {"bar": "met", "least_change_taken_as_resolved": "12%"}, "Young's modulus": {"bar": "missed, with an error in a change of 21% (23% among films), against a bar of 11% and 64% for predicting no change", "least_change_taken_as_resolved": "26%"}, "refractive index": {"bar": "missed, with an error in a change of 4.1% among films, against a bar of 3.5% and 19% for predicting no change", "least_change_taken_as_resolved": "7%"}, "dielectric constant κ": {"bar": "missed, with an error in a change of 37% (45% among films), against a bar of 15% and 90% for predicting no change", "least_change_taken_as_resolved": "57%"}, "Tauc gap": {"bar": "missed, with an error in a change of 23%, against a bar of 9% and 39% for predicting no change", "least_change_taken_as_resolved": "26%"}, "mean bond length": {"bar": "missed, with an error in a change of 2.7% among films, against a bar of 2% and 22% for predicting no change", "least_change_taken_as_resolved": "4%"}, "mean coordination number": {"bar": "missed, with an error in a change of 13% (15% among films), against a bar of 10% and 69% for predicting no change", "least_change_taken_as_resolved": "17%"}}}, "known_limit": "In the comparison with measurements, five of nine films with much La or Zr had a calculated κ of 1.6 to 1.8 times the measured one, though two of LaLuO₃ had a third too little. So a rise in κ that comes from adding either may not be real.", "atoms_in_the_cell": {"Al": 6, "Nb": 8, "O": 67, "Zr": 19}, "density_g_per_cm3": 4.971, "youngs_modulus_gpa": 125.808, "mean_coordination": 6.061, "mean_bond_length_angstrom": 2.057, "formation_energy_ev_per_atom": -3.372, "static_dielectric_constant": 18.38, "refractive_index": 2.136, "tauc_gap_ev": 4.471, "bulk_modulus_gpa": 107.541, "shear_modulus_gpa": 48.202, "electronic_dielectric_constant": 4.389, "hse06_gap_between_levels_at_gamma_ev": 4.342, "failures": [], "structure_from_the_learned_potential": {"cubic_cell_side_angstrom": 10.761, "positions_angstrom": {"Al": [[3.374, 3.358, 1.859], [8.853, 4.26, 9.212], [0.488, 2.912, 0.282], [5.037, 4.975, 0.442], [7.097, 5.479, 6.105], [8.923, 10.087, 5.364]], "Nb": [[6.685, 10.288, 0.584], [0.615, 3.306, 7.757], [6.73, 3.898, 3.16], [8.311, 1.222, 7.702], [0.579, 4.23, 4.242], [3.635, 3.337, 4.927], [4.765, 0.916, 6.702], [2.12, 0.681, 8.748]], "O": [[10.386, 8.979, 10.135], [4.41, 3.02, 6.622], [4.932, 9.833, 7.546], [10.445, 2.489, 3.899], [2.361, 7.175, 3.061], [1.65, 10.693, 3.957], [7.049, 3.845, 9.487], [8.133, 7.311, 1.679], [6.47, 1.115, 10.481], [6.601, 4.732, 1.381], [2.27, 8.127, 5.394], [6.222, 6.868, 5.126], [9.141, 1.08, 6.011], [4.451, 7.409, 6.765], [9.647, 3.71, 0.172], [7.788, 8.911, 10.459], [3.691, 5.255, 5.421], [6.416, 1.586, 7.813], [8.586, 6.427, 5.481], [6.77, 4.11, 5.018], [8.269, 5.134, 7.554], [2.216, 4.128, 7.627], [0.541, 5.915, 5.097], [0.667, 9.326, 1.964], [3.857, 1.479, 8.691], [7.616, 2.349, 2.751], [10.66, 9.619, 5.687], [7.101, 7.722, 7.998], [4.748, 3.563, 3.273], [9.821, 7.949, 3.388], [10.599, 4.829, 8.659], [9.664, 0.057, 3.852], [8.968, 0.167, 9.028], [2.417, 7.331, 0.24], [10.471, 3.872, 6.155], [10.706, 6.652, 0.623], [2.867, 0.167, 6.792], [4.619, 3.163, 0.549], [5.17, 9.324, 0.181], [2.302, 4.241, 3.358], [2.324, 0.262, 10.541], [8.052, 9.826, 6.99], [3.732, 5.436, 1.505], [1.069, 2.29, 9.486], [3.504, 9.605, 2.207], [6.057, 0.198, 5.577], [8.19, 5.203, 3.179], [9.236, 2.72, 8.301], [5.806, 5.36, 7.305], [5.484, 6.675, 10.65], [1.84, 3.851, 0.879], [8.418, 5.882, 10.045], [4.091, 1.415, 4.846], [3.212, 1.61, 2.359], [5.267, 7.387, 2.831], [0.749, 1.35, 7.31], [10.229, 7.526, 8.024], [4.609, 4.745, 9.359], [10.69, 4.94, 2.577], [6.162, 10.64, 2.393], [7.648, 9.06, 4.657], [0.281, 1.506, 1.348], [1.808, 9.462, 8.639], [2.37, 6.952, 8.136], [8.629, 10.498, 1.422], [1.832, 2.756, 5.242], [4.589, 9.107, 4.844]], "Zr": [[3.039, 8.812, 7.093], [0.48, 0.976, 5.219], [4.036, 7.147, 4.478], [7.813, 7.28, 3.72], [5.449, 2.65, 9.548], [10.019, 5.949, 6.761], [4.249, 7.799, 1.167], [9.334, 1.341, 2.465], [1.683, 5.846, 1.651], [8.953, 5.446, 1.228], [4.592, 10.679, 3.539], [3.788, 5.486, 7.545], [8.755, 8.873, 8.718], [1.958, 0.176, 1.736], [6.625, 6.008, 9.06], [1.01, 7.638, 9.558], [0.837, 8.703, 4.008], [6.247, 8.782, 6.294], [9.61, 8.687, 1.241]]}}, "structure_relaxed_by_dft": {"cubic_cell_side_angstrom": 10.742, "positions_angstrom": {"Al": [[3.373, 3.35, 1.858], [8.847, 4.261, 9.181], [0.489, 2.907, 0.281], [5.04, 4.965, 0.452], [7.086, 5.469, 6.111], [8.907, 10.066, 5.347]], "Nb": [[6.673, 10.278, 0.573], [0.608, 3.301, 7.728], [6.726, 3.888, 3.163], [8.298, 1.224, 7.681], [0.569, 4.213, 4.228], [3.628, 3.336, 4.92], [4.757, 0.927, 6.682], [2.115, 0.681, 8.732]], "O": [[10.368, 8.975, 10.116], [4.413, 3.009, 6.623], [4.923, 9.834, 7.539], [10.423, 2.478, 3.892], [2.384, 7.153, 3.044], [1.66, 10.648, 3.96], [7.046, 3.846, 9.465], [8.106, 7.284, 1.663], [6.456, 1.123, 10.447], [6.601, 4.727, 1.389], [2.266, 8.086, 5.385], [6.194, 6.842, 5.133], [9.129, 1.077, 5.986], [4.448, 7.403, 6.774], [9.635, 3.703, 0.149], [7.765, 8.889, 10.432], [3.672, 5.244, 5.432], [6.407, 1.59, 7.79], [8.557, 6.419, 5.468], [6.755, 4.098, 5.019], [8.266, 5.132, 7.537], [2.218, 4.121, 7.608], [0.529, 5.927, 5.048], [0.672, 9.289, 1.963], [3.851, 1.474, 8.675], [7.605, 2.34, 2.735], [10.641, 9.581, 5.688], [7.102, 7.712, 7.966], [4.735, 3.56, 3.274], [9.778, 7.926, 3.379], [10.593, 4.839, 8.629], [9.67, 0.032, 3.838], [8.928, 0.183, 9.034], [2.425, 7.306, 0.23], [10.437, 3.878, 6.12], [10.685, 6.648, 0.622], [2.844, 0.174, 6.766], [4.621, 3.153, 0.556], [5.149, 9.32, 0.182], [2.303, 4.217, 3.356], [2.315, 0.271, 10.528], [8.031, 9.839, 6.978], [3.738, 5.42, 1.519], [1.067, 2.297, 9.462], [3.501, 9.585, 2.205], [6.053, 0.223, 5.55], [8.186, 5.186, 3.188], [9.237, 2.727, 8.264], [5.8, 5.35, 7.312], [5.488, 6.672, 10.651], [1.847, 3.843, 0.872], [8.419, 5.88, 10.021], [4.058, 1.418, 4.843], [3.202, 1.606, 2.368], [5.29, 7.372, 2.838], [0.728, 1.334, 7.304], [10.206, 7.526, 7.999], [4.586, 4.752, 9.366], [10.672, 4.907, 2.549], [6.149, 10.619, 2.383], [7.625, 9.039, 4.657], [0.279, 1.505, 1.343], [1.805, 9.447, 8.627], [2.35, 6.938, 8.115], [8.602, 10.464, 1.429], [1.817, 2.763, 5.263], [4.574, 9.089, 4.849]], "Zr": [[3.027, 8.803, 7.069], [0.491, 0.955, 5.213], [4.037, 7.121, 4.486], [7.761, 7.264, 3.703], [5.441, 2.661, 9.517], [10.008, 5.952, 6.729], [4.244, 7.783, 1.176], [9.317, 1.331, 2.458], [1.693, 5.834, 1.638], [8.937, 5.429, 1.226], [4.583, 10.662, 3.536], [3.775, 5.486, 7.558], [8.746, 8.869, 8.699], [1.947, 0.166, 1.733], [6.623, 6.016, 9.054], [0.997, 7.619, 9.536], [0.826, 8.657, 4.004], [6.233, 8.77, 6.296], [9.593, 8.657, 1.24]]}}, "run_times": ["melt and quench on the learned potential PET-MAD-S 1.6 (with VASP's single points, to correct its pressure), 6 runs (100 to 103 atoms): 5,716 to 7,859 s each on 4 vCPUs (AMD EPYC).", "r²SCAN+rVV10 relaxation in VASP, 6 runs (100 to 103 atoms): 296 to 1,296 s each on 16 vCPUs (AMD EPYC, Intel Xeon).", "r²SCAN response to a field in VASP, 4 runs (100 to 101 atoms): 1,441 to 2,688 s each on 16 vCPUs (AMD EPYC).", "r²SCAN+rVV10 force constants in VASP, 4 runs (100 to 101 atoms): 677 to 1,364 s each on 16 vCPUs (AMD EPYC).", "r²SCAN+rVV10 elastic constants in VASP, 6 runs (100 to 103 atoms): 777 to 1,376 s each on 16 vCPUs (AMD EPYC).", "HSE06 levels in VASP, 4 runs (100 to 101 atoms): 185 to 328 s each on 16 vCPUs (AMD EPYC, Intel Xeon).", "r²SCAN optical spectrum in VASP, 4 runs (100 to 101 atoms): 594 to 937 s each on 16 vCPUs (AMD EPYC, Intel Xeon)."]}